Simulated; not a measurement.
{"formula": "La3Y2NbN6", "space_group": "C2/m", "property": "orbital make-up of the electronic states", "method": {"name": "r²SCAN, with Löwdin's projections of the states", "program": "our DFT code", "known_error": "In our tests on 61 crystals, our DFT code and VASP agreed within 0.05 eV on a centre and 1 point on a share nine times in ten, but another choice of orbitals often changes a share by 10 to 60% of itself, and typically moves a centre by 0.1 eV, or by 0.3 for an early metal's d and 0.7 for a metal's p."}, "notes": ["Our DFT code projects the states on free atoms' orbitals, made orthogonal by Löwdin's method, and our own script averages over energy, so counts and shares are approximate.", "A shell's centre is the mean energy of the middle 80% of its filled states, over all its element's atoms, and its marks are the means around their 10% and 90% points. Its count includes its share of the bonds, so a formally empty shell has one too.", "What a shell has below the lowest energy that is counted, as in the 2s bands of N, O and F, is left out, so its count can be short.", "Energies are from the Fermi level, and states are counted down to −12 eV. A shell may have gaps between its marks, so its centre is a mean and needn't be a level. Weight in a distant band can pull a mark far out, and the centre too.", "Densities of states are of both spins, and are converged to about 5%, except beside narrow peaks and in dips. Those at the Fermi level are averaged over about 0.1 eV, so beside a steep edge they take in its tail.", "The rest of the states lies in shells that aren't named, such as most elements' outer s, or in no orbital, as between the atoms. Most metals' empty p shells aren't projected on, so their neighbours' counts and shares take in part of that weight.", "The d shells of La and Y are wide enough to take in part of the neighbours' states, so their weight in the filled states and at the Fermi level can be too high.", "The f shell of La is empty in the free atom, so its count is mixed in from other states, and its weight in the filled states and at the Fermi level depends much on the projection."], "structure": {"cell": {"a": 6.019, "b": 10.417, "c": 6.182, "beta": 108.83}, "sites": [["La", "2a", 0, 0, 0], ["La", "4g", 0, 0.3333, 0], ["Y", "4h", 0, 0.1668, 0.5], ["Nb", "2d", 0, 0.5, 0.5], ["N", "4i", 0.2661, 0, 0.7193], ["N", "8j", 0.2236, 0.3475, 0.7126]], "relaxed_in": "r²SCAN", "starting_structure": "a calculated one from the Alexandria database"}, "values": {"filled_shells": {"La 5d": {"electrons_per_atom": 1.6, "centre_eV": -3.05, "lower_mark_eV": -4.7, "upper_mark_eV": -0.5}, "La 4f": {"electrons_per_atom": 0.2, "centre_eV": -2.59, "lower_mark_eV": -4.4, "upper_mark_eV": -0.6}, "Y 4d": {"electrons_per_atom": 1.4, "centre_eV": -3.24, "lower_mark_eV": -4.7, "upper_mark_eV": -1.2}, "Nb 4d": {"electrons_per_atom": 3.0, "centre_eV": -4.01, "lower_mark_eV": -4.8, "upper_mark_eV": -2.0}, "N 2p": {"electrons_per_atom": 4.0, "centre_eV": -3.3, "lower_mark_eV": -4.7, "upper_mark_eV": -2.1}}, "states_at_the_fermi_level_per_eV_per_atom": 0.23, "mean_states_per_eV_per_atom_in_ranges_from_the_fermi_level": {"−1.5 to 0 eV": 0.11, "−0.3 to 0 eV": 0.2, "0 to 0.3 eV": 0.28, "0 to 1.5 eV": 0.38}, "shares_at_the_fermi_level_percent": {"La 5d": 43, "N 2p": 17, "Y 4d": 16, "Nb 4d": 13, "La 4f": 8, "the rest": 3}, "states_at_the_fermi_level_per_eV_per_atom_of_its_element": {"La 5d": 0.4, "La 4f": 0.072, "Y 4d": 0.22, "Nb 4d": 0.37, "N 2p": 0.079}}, "ground_state": {"method": "r²SCAN", "program": "our DFT code", "energy_above_hull_meV_per_atom": 62, "magnetic_order": "none"}, "notes_on_the_results": {"notes": ["Within 1.5 eV of the Fermi level the density of states, per eV and atom and averaged over about 0.1 eV, is highest (0.60) at the upper end of that range. Unaveraged, it is under 0.002, as in a gap or a very light band, from about −1.74 to −1.44 eV."]}, "run_times": {"this_property": ["Our DFT code, r²SCAN single point with density of states (12 atoms, 294 k-points, 1,859-point k-mesh for the density of states): 45 s on 16 vCPUs (AMD EPYC)."]}}